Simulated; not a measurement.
{"formula": "Sr2ZnAs2", "space_group": "Cmc2_1", "property": "lattice thermal conductivity", "of": {"temperature_K": 300}, "method": {"name": "the phonons' Boltzmann equation with three-phonon, four-phonon and isotope scattering, and wave-like tunnelling between branches, on forces from r²SCAN+rVV10", "program": "The DFT code, phono3py 4.13 and FourPhonon 1.3, with our own scripts for the force constants", "known_error": "In our test of r²SCAN near 300 K on 44 crystals that are bonded in three dimensions, it lay typically 13% above single crystals' measured values and 50% above polycrystals', and one in ten was off by a factor of 2."}, "notes": ["The crystal is taken as perfectly ordered, and any mixing of its elements on one kind of site, as in a solid solution, would usually lower the conductivity, and greatly if their masses differ widely.", "The conductivity is a mean over directions, for the perfect lattice as it is at 0 K, whether or not that survives to this temperature.", "The force constants were fitted to the forces in 142 randomly displaced supercells, with Born charges found by perturbation theory with r²SCAN.", "The strongest bonds set the cubic forces' share, which says little of a loosely held atom.", "The carriers' medians are weighted by the heat that each mode carries, and that of the free path needn't be the product of the other two. These medians follow whichever modes still carry the heat, so more scattering can raise them.", "The carriers' speed along a direction is only its part that way, and the figures that name no direction are of the mean.", "Branches are counted from the lowest at each wavevector.", "The phonons' mesh has 810 wavevectors, and a listed mode's share of the heat is that of all its equivalent wavevectors together. The modes nearest Γ also stand for the longer waves that the mesh misses, so their shares, and those of the lowest frequencies, depend on the mesh.", "Tunnelling between branches is in the conductivity, and is left out of the shares of the heat and of the medians.", "An element's sites are numbered in the order in which the structure lists them.", "Wavevectors q are in the reciprocal axes of the conventional cell. After ≡ comes the shortest equivalent one."], "caution": "The crystal's structure or ground state is in some doubt; see the notes after the results.", "structure": {"cell": {"a": 4.323, "b": 16.443, "c": 7.539}, "sites": [["Sr", "4a", 0, 0.0326, 0], ["Sr", "4a", 0, 0.2065, 0.3288], ["Zn", "4a", 0, 0.4075, 0.1462], ["As", "4a", 0, 0.1659, 0.7259], ["As", "4a", 0, 0.4372, 0.7949]], "relaxed_in": "r²SCAN+rVV10", "starting_structure": "a calculated one from the Open Quantum Materials Database"}, "values": {"conductivity_W_per_m_K": 1.5, "conductivity_by_axis_W_per_m_K": {"a": 2.2, "b": 0.9, "c": 1.5}, "isotopically_pure_conductivity_W_per_m_K": 1.5, "conductivity_in_100_nm_grains_W_per_m_K": 1.2, "conductivity_by_axis_within_one_100_nm_grain_W_per_m_K": {"a": 1.7, "b": 0.74, "c": 1.2}, "frequency_below_which_heat_is_carried_in_100_nm_grains_cm-1": {"50%": 51, "90%": 142}, "percent_of_heat_by_the_lowest_three_branches_in_100_nm_grains": 66, "lattice_thermal_diffusivity_mm2_per_s": 1.0, "isochoric_heat_capacity_MJ_per_m3_K": 1.49, "heat_carriers": {"median_free_path_nm": 19, "median_speed_km_per_s": 2.2, "median_lifetime_ps": 7.6, "percent_of_heat_capacity_that_carries_half_the_heat": 0.92}, "heat_carriers_along_the_best_direction": {"median_speed_km_per_s": 1.9, "median_lifetime_ps": 7.6, "percent_of_heat_capacity_that_carries_half_the_heat": 0.61}, "heat_carriers_along_the_worst_direction": {"median_speed_km_per_s": 1.8, "median_lifetime_ps": 7.7, "percent_of_heat_capacity_that_carries_half_the_heat": 0.26}, "frequency_below_which_heat_is_carried_cm-1": {"50%": 42, "90%": 125}, "percent_of_heat_by_frequency_cm-1": {"0 to 20": 15, "20 to 40": 30, "40 to 60": 26, "60 to 80": 7, "80 to 100": 5, "100 to 120": 6, "120 to 140": 3, "140 to 160": 3, "160 to 180": 3, "over 180": 3}, "percent_of_heat_by_branch": {"1": 22, "2": 26, "3": 25, "4": 1, "5": 2, "6": 2, "7 to 30": 21}, "modes_that_carry_the_most_heat": [{"branch": 3, "at": "q = (1/15, 0, 1/9)", "equivalent_wavevectors": 4, "frequency_cm-1": 32, "speed_km_per_s": 4.4, "lifetime_ps": 22, "percent_of_heat": 3.4}, {"branch": 3, "at": "q = (1/15, 0, 0)", "equivalent_wavevectors": 2, "frequency_cm-1": 24, "speed_km_per_s": 4.6, "lifetime_ps": 32, "percent_of_heat": 3.1}, {"branch": 3, "at": "q = (0, 0, 1/9)", "equivalent_wavevectors": 2, "frequency_cm-1": 18, "speed_km_per_s": 3.6, "lifetime_ps": 43, "percent_of_heat": 2.4}, {"branch": 3, "at": "q = (1/15, 1/3, 1/9)", "equivalent_wavevectors": 8, "frequency_cm-1": 42, "speed_km_per_s": 4.1, "lifetime_ps": 7.8, "percent_of_heat": 2.2}, {"branch": 2, "at": "q = (0, 0, 1/9)", "equivalent_wavevectors": 2, "frequency_cm-1": 14, "speed_km_per_s": 2.8, "lifetime_ps": 65, "percent_of_heat": 2.1}, {"branch": 1, "at": "q = (1/15, 0, 0)", "equivalent_wavevectors": 2, "frequency_cm-1": 14, "speed_km_per_s": 2.7, "lifetime_ps": 58, "percent_of_heat": 2.0}, {"branch": 2, "at": "q = (1/15, 1/3, 0)", "equivalent_wavevectors": 4, "frequency_cm-1": 21, "speed_km_per_s": 2.4, "lifetime_ps": 28, "percent_of_heat": 1.6}, {"branch": 1, "at": "q = (1/15, 0, 1/9)", "equivalent_wavevectors": 4, "frequency_cm-1": 16, "speed_km_per_s": 2.2, "lifetime_ps": 40, "percent_of_heat": 1.6}], "heat_capacity_weighted_anharmonic_linewidth_percent_of_frequency": 3.0, "cubic_forces_at_classical_thermal_displacements_percent_of_harmonic": 18, "four_phonon_percent_of_heat_carrying_phonons_scattering": 10, "tunnelling_percent_of_conductivity": 12}, "ground_state": {"method": "r²SCAN+rVV10", "program": "dft", "energy_above_hull_meV_per_atom": 5, "magnetic_order": "none"}, "notes_on_the_results": {"notes": ["The conductivity would be 10% higher without four-phonon scattering, and 1% lower in the relaxation-time approximation.", "Our own correction for the longest sound waves, which phono3py's mesh samples poorly, gives 10% of the conductivity.", "The grains' walls are taken to scatter every phonon. The conductivity in grains includes 0.18 W/(m K) of tunnelling, which was calculated again with the walls' scattering added to the modes' widths. The values by axis within one grain include tunnelling.", "Tunnelling isn't calculated again for the mean values without four-phonon scattering and with one isotope of each element, but is held at 0.18 W/(m K).", "By the fitted force constants, the lowest optical mode at Γ is 72 cm⁻¹, with 82% of its kinetic energy on Zn and 11% on Sr (10% on Sr2); and the lowest mode of the waves that double the cell, at the zone-boundary point q = (1, 0, 0) ≡ (0, 1, 0), is 36 cm⁻¹, moving the atoms mostly along c, with 38% of its kinetic energy on As (26% on As2 and 12% on As1), 35% on Sr (28% on Sr1) and 27% on Zn. Under 40 cm⁻¹ the fit can be off by tens of cm⁻¹, and can hide a weak instability. A mode can be low because its atoms are heavy, so these shares needn't show which atom is held most loosely.", "A separate calculation of its harmonic spectrum, by frozen waves, found no imaginary mode at its own wavevectors.", "The remaining notes are on the crystal's structure and ground state.", "The crystal lies 5 meV per atom above another structure of this formula, one built by analogy with a form of Ba₂ZnAs₂, in space group Ibam.", "At its size, the gap in r²SCAN+rVV10 is typically 20 to 40% too narrow, by our tests, and can be under half the real one."]}, "run_times": {"this_property": ["Drawing of randomly displaced supercells: 2 s on 4 vCPUs (AMD EPYC).", "r²SCAN+rVV10 single point, 146 runs: from 7 s (40 atoms, 4 k-points) to 34 s (50 atoms, 18 k-points) on 16 vCPUs (AMD EPYC), summing to 31 min.", "r²SCAN DFPT permittivity and Born charges with their ground state (10 atoms, 80 k-points, 270-point k-mesh for the density and further k-points of its own for the field's response): 2.1 min on 16 vCPUs (AMD EPYC).", "phono3py and FourPhonon, phonon Boltzmann transport with three-phonon scattering and randomly sampled four-phonon processes, after a fit of force constants to given forces (10 atoms, 810 three-phonon q-points): 3.4 min on 16 vCPUs (AMD EPYC).", "Together these used 9.7 vCPU-hours."]}}